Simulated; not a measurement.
{"subject": "A step of wet etching: the Si–Ge bond of SiHF₂–GeH₃, attacked in water by HO₂⁻, as an oxidant, with 3 further water molecules", "context": "The cluster is a free molecule that stands for one site of SiGe, with no lattice to hold it. The etchant is met in the SC-1 clean. Clusters and etchants are crossed systematically, so this needn't be a workable etch, and one step's rate isn't a film's etch rate.", "cluster_smiles": "F[SiH:1](F)[GeH3:2]", "etchant_smiles": "[O-:3][OH:4]", "numbered_atoms": "1 is the centre, 2 leaves it, and 3 or an atom like it attacks, and parts from 4. Protons on N, O, S and halogens are free to move, so the names are of the starting forms.", "total_charge": -1, "method": {"search": "A learned potential (OrbMol-v2), with a correction for the solvent that we fitted to DFT, searched at random for the complexes, intermediates and saddles, with protons passing directly or by way of the other molecules. It kept only paths on which the named etchant breaks the named bond, though a water may bind the centre too, and which leave the cluster's other bonds whole. So an attack by another of the molecules, on another bond or on a capping group may be faster. Most of that search ran on a quicker network that we taught to copy the potential, which then refined the lowest. All structures are closed shells, so no path by way of radicals, or of the solid's own electrons and holes, was searched.", "structures_and_vibrations": "B3LYP-D4 in PySCF, in a C-PCM continuum of water with SMD's radii (but at least 2 Å for metals), then converged the lowest candidates, followed each saddle downhill to both its ends by relaxations in short steps, and gave the vibrations, by differences of its forces. Its basis is def2-SVP on H to F, and def2-TZVP on heavier atoms without the main groups' f functions, with diffuse functions on N, chalcogens and halogens. Every structure, vibration and energy here is from DFT or beyond. ", "energies": "Final energies are single points by PySCF, in the def2-TZVPD basis with density fitting, in SMD's continuum of water at 25 °C, with SMD18's radii for Br and I and at least 2 Å for each metal. Elements past Kr have def2's scalar-relativistic core potentials, and there is no other relativity, no spin–orbit coupling and no counterpoise correction. The second continuum is C-PCM, with 1.2 times the van der Waals radii (1.32 Å for H, and at least 2.4 Å for metals) and no surface tensions. The values in a vacuum are on the same structures. There most ions with two or more negative charges don't bind their last electrons, which only the basis holds in. CCSD(T) is a composite estimate of its basis limit in a vacuum, with ωB97M-V's solvation energy added: Hartree–Fock in quadruple zeta, MP2's correlation extrapolated from triple and quadruple zeta (both by PySCF), and Psi4's DLPNO-CCSD(T) less its local MP2 in triple zeta, with its normal cut-offs, but for a tight one on pairs and looser ones on triples. The bases are jun-cc-pV(n+d)Z for H, B to F and Al to Cl, cc-pwCVnZ for the d block, and aug-cc-pwCVnZ less its highest diffuse shell for the heavier p block, with core potentials from Cu on. The d block's outer cores and the heavier p block's d shells are correlated, and other cores are frozen. On 14 small reactions of ours, the local approximation was 0.014 eV (0.6% of their mean size) from canonical CCSD(T) on average, and at most 0.04 eV (3%), and bound every complex a little too weakly.", "charges_and_bond_orders": "Charges, Wiberg's bond orders (both in intrinsic atomic orbitals) and frontier levels are ωB97M-V's in SMD. Atoms are numbered by their lines in that point's own structure, and angles are in degrees.", "free_energies": "A free energy adds to each method's energy the zero-point and thermal terms of a rigid rotor and harmonic oscillator, with Grimme's free-rotor entropy for soft modes, at 1 mol/L. Each state is the lowest arrangement that was found for it, with no symmetry number or entropy of conformers, so values are for one bond. Changes of conformer and of hydrogen bonds, the moves of protons away from an intermediate's centre or within the reactants' and products' complexes, and a metal's uptake of water are all taken to be fast.", "barriers_and_rates": "The barrier is the largest rise in free energy along the path, from the separate reactants, their complex, or any intermediate that is reached before that rise's top. B3LYP-D4, with estimated thermal terms, judges which minima off the path are so reached. But where such a minimum seemed deep enough to raise the barrier, and its way in lay within about 30 kJ/mol of that top, ωB97M-V at 25 °C settles it for all methods. Every method's barrier is along the path that is lowest by ωB97M-V, which needn't be its own lowest. Rates are Eyring's, with no tunnelling or recrossing. The continuum is that of pure water at 25 °C at every temperature, which is a rough stand-in for a hot or concentrated bath, and its own entropy is counted in the energy. Bringing molecules together costs a gas's entropy here, so a barrier from the separate reactants probably grows too fast with temperature, by roughly 15 kJ/mol in 100 K, and these rates give no reliable activation energy."}, "known_errors": "These calculations missed their check against measurements, in every method. On 31 measured rates of molecules in water, ωB97M-V's barriers are 13 kJ/mol (17%) off on average, which is over a hundredfold in rate. It orders 49 of 53 clearly different pairs of molecules' rates rightly, but its differences are about as far off as the measured ones are large. Against 19 etch rates of Si, Ge and their compounds, each taken as one site's barrier, it's 27 kJ/mol (30%) off, and orders only 16 of 21 clear pairs rightly, so it doesn't predict selectivities. Its 22 activation energies are 30 kJ/mol (51%) too low on average. No molecule tested an oxidation, fluoride's attack on Si, or any bond of Si or Ge but Si–O, and nothing tested HfO₂, ZrO₂, a low-k film or any III–V compound but AlN. For bonds of Ge, ωB97M-V rightly makes SiGe slower than Si in TMAH, but with a barrier 40 kJ/mol (46%) too high. That of Ge in H₂O₂ is 57 (83%) too high, which wrongly makes it slower than Si there, though it really etches far faster. In our oxidations by peroxides, ωB97M-V is on average 14 kJ/mol (about 12% of the barrier) above CCSD(T) at 100 highest saddles whose O–O is over 1.7 Å, by up to 49, but on average level with it at 292 shorter ones. So a barrier with a long O–O is probably too high, and its choice between two mechanisms with unlike O–O lengths is unreliable. The products' complex is the lowest oxidised form that was found, which may lie further steps beyond the last saddle. In our own tests, three new searches in place of the one, with an earlier and less thorough way of following them up, moved 102 barriers by 4 kJ/mol (6%) on average, 13 of them by over 10, and by at most 26. Converging and vibrating the structures again in a triple-zeta basis on every atom moved 21 smaller cases' barriers by 1.2 kJ/mol (1.4%) on average, and by at most 4. The forces leave out the grid's response. Adding it, on a finer grid, moved 34 structures' free energies by 0.3 kJ/mol on average (0.4% of a typical barrier), and by at most 3.", "separate_reactants": {"about": "The zero of every level is the cluster alone at 1 mol/L, and the etchant together with its waters at 1 mol/L, each in the continuum. The etchant's waters are arranged as in a further search, for forms with fewer hydrogen bonds, whose softer vibrations lower the free energy. ", "cluster": {"centre": "Si2", "centre's_charge": 1.38, "centre's_neighbours": [{"atoms": "Si2–Ge4", "group": "GeH₃, which leaves", "length_ang": 2.385, "bond_order": 0.95, "charge": 0.19}, {"atoms": "Si2–F1", "group": "F", "length_ang": 1.622, "bond_order": 0.63, "charge": -0.59, "hydrogen_bonds_accepted": 0, "angle_from_the_leaving_atom": 110}, {"atoms": "Si2–F3", "group": "F", "length_ang": 1.622, "bond_order": 0.63, "charge": -0.59, "hydrogen_bonds_accepted": 0, "angle_from_the_leaving_atom": 110}, {"atoms": "Si2–H5", "group": "H", "length_ang": 1.476, "bond_order": 0.88, "charge": -0.18, "angle_from_the_leaving_atom": 119}], "highest_filled_eV": -10.286, "lowest_empty_eV": 1.073}, "etchant_with_its_waters": {"molecules": "HO₂⁻ + 3 H₂O", "highest_filled_eV": -8.871, "imaginary_modes_counted_as_real_per_cm": ["54i"]}}, "mechanism": "oxidation in several steps", "lowest_path_found": [{"point": "the reactants' complex", "molecules": "GeSiH₄F₂ + HO₂⁻ + 3 H₂O", "free_energy_at_25_C_kJ_per_mol": {"ωB97M-V": 33.3, "PBE0-D3(BJ)": 40.3, "r²SCAN-D4": 34.8, "LC-ωPBE-D3(BJ)": 39.2, "ωB97M-V in C-PCM": 29.8}, "energy_without_thermal_terms_by_ωB97M-V_kJ_per_mol": -32.3, "centre": "Si2", "centre's_charge": 1.33, "centre's_neighbours": [{"atoms": "Si2–Ge4", "group": "GeH₃, which leaves", "length_ang": 2.378, "bond_order": 0.94, "charge": 0.19}, {"atoms": "Si2–F1", "group": "F", "length_ang": 1.645, "bond_order": 0.58, "charge": -0.61, "hydrogen_bonds_accepted": 0, "angle_from_the_leaving_atom": 106}, {"atoms": "Si2–F3", "group": "F", "length_ang": 1.635, "bond_order": 0.6, "charge": -0.6, "hydrogen_bonds_accepted": 0, "angle_from_the_leaving_atom": 110}, {"atoms": "Si2–H10", "group": "H", "length_ang": 1.466, "bond_order": 0.88, "charge": -0.18, "angle_from_the_leaving_atom": 126}]}, {"point": "held point 1", "what": "No lower saddle was found for this part, in which Si2–O5 forms. In its place this is the structure relaxed with Si2–O5 held apart, from which DFT falls to the bonded side when it's let go.", "force_left_on_that_bond_eV_per_ang": 0.1, "free_energy_at_25_C_kJ_per_mol": {"ωB97M-V": 31.7, "PBE0-D3(BJ)": 33.3, "r²SCAN-D4": 30.8, "LC-ωPBE-D3(BJ)": 34.8, "ωB97M-V in C-PCM": 38.8}, "energy_without_thermal_terms_by_ωB97M-V_kJ_per_mol": -26.0, "note": "By ωB97M-V, with the thermal terms, it lies under a neighbouring minimum, and so is no barrier from that side.", "centre": "Si2", "centre's_charge": 1.36, "centre's_neighbours": [{"atoms": "Si2–Ge4", "group": "GeH₃, which leaves", "length_ang": 2.384, "bond_order": 0.95, "charge": 0.19}, {"atoms": "Si2–F1", "group": "F", "length_ang": 1.625, "bond_order": 0.62, "charge": -0.59, "hydrogen_bonds_accepted": 0, "angle_from_the_leaving_atom": 108}, {"atoms": "Si2–F3", "group": "F", "length_ang": 1.625, "bond_order": 0.62, "charge": -0.58, "hydrogen_bonds_accepted": 0, "angle_from_the_leaving_atom": 110}, {"atoms": "Si2–O5", "group": "O(O)", "length_ang": 3.367, "bond_order": 0, "charge": -0.55, "hydrogen_bonds_accepted": 3, "angle_from_the_leaving_atom": 77}, {"atoms": "Si2–H10", "group": "H", "length_ang": 1.472, "bond_order": 0.89, "charge": -0.17, "angle_from_the_leaving_atom": 121}]}, {"point": "intermediate 1", "what": "an adduct", "molecules": "GeSiH₅O₂F₂⁻ + 3 H₂O", "free_energy_at_25_C_kJ_per_mol": {"ωB97M-V": -38.3, "PBE0-D3(BJ)": -34.5, "r²SCAN-D4": -42.3, "LC-ωPBE-D3(BJ)": -29.6, "ωB97M-V in C-PCM": -49.7}, "energy_without_thermal_terms_by_ωB97M-V_kJ_per_mol": -113.5, "centre": "Si2", "centre's_charge": 1.36, "centre's_neighbours": [{"atoms": "Si2–Ge4", "group": "GeH₃, which leaves", "length_ang": 2.414, "bond_order": 0.86, "charge": 0.12}, {"atoms": "Si2–F1", "group": "F", "length_ang": 1.671, "bond_order": 0.56, "charge": -0.6, "hydrogen_bonds_accepted": 1, "angle_from_the_leaving_atom": 118}, {"atoms": "Si2–F3", "group": "F", "length_ang": 1.732, "bond_order": 0.46, "charge": -0.66, "hydrogen_bonds_accepted": 0, "angle_from_the_leaving_atom": 88}, {"atoms": "Si2–O5", "group": "O(O)", "length_ang": 1.797, "bond_order": 0.53, "charge": -0.55, "hydrogen_bonds_accepted": 1, "angle_from_the_leaving_atom": 86}, {"atoms": "Si2–H10", "group": "H", "length_ang": 1.483, "bond_order": 0.85, "charge": -0.23, "angle_from_the_leaving_atom": 130}], "imaginary_modes_counted_as_real_per_cm": ["7i"]}, {"point": "saddle 1", "what": "Between the two ends of its descents, Ge4–O5 forms, Si2–Ge4 breaks, O5–O6 breaks and H20 moves from O9 to O6.", "unstable_mode_per_cm": "401i", "that_mode_mostly_changes": ["O5–O6", "Ge4–O5"], "free_energy_at_25_C_kJ_per_mol": {"ωB97M-V": 0.5, "PBE0-D3(BJ)": -8.1, "r²SCAN-D4": -40.9, "LC-ωPBE-D3(BJ)": 26.8, "ωB97M-V in C-PCM": -11.4}, "energy_without_thermal_terms_by_ωB97M-V_kJ_per_mol": -70.8, "centre": "Si2", "centre's_charge": 1.51, "centre's_neighbours": [{"atoms": "Si2–Ge4", "group": "GeH₃, which leaves", "length_ang": 2.547, "bond_order": 0.61, "charge": 0.09}, {"atoms": "Si2–F1", "group": "F", "length_ang": 1.671, "bond_order": 0.53, "charge": -0.63, "hydrogen_bonds_accepted": 0, "angle_from_the_leaving_atom": 169}, {"atoms": "Si2–F3", "group": "F", "length_ang": 1.655, "bond_order": 0.56, "charge": -0.61, "hydrogen_bonds_accepted": 0, "angle_from_the_leaving_atom": 91}, {"atoms": "Si2–O5", "group": "O(O)", "length_ang": 1.68, "bond_order": 0.69, "charge": -0.59, "hydrogen_bonds_accepted": 0, "angle_from_the_leaving_atom": 72}, {"atoms": "Si2–H10", "group": "H", "length_ang": 1.484, "bond_order": 0.81, "charge": -0.25, "angle_from_the_leaving_atom": 93}], "other_changing_bonds": [{"atoms": "Ge4–O5", "length_ang": 2.588, "bond_order": 0.16}, {"atoms": "O5–O6", "length_ang": 1.633, "bond_order": 0.8}]}, {"point": "the products' complex", "molecules": "GeSiH₅O₂F₂⁻ + 3 H₂O", "free_energy_at_25_C_kJ_per_mol": {"ωB97M-V": -506.9, "PBE0-D3(BJ)": -481.0, "r²SCAN-D4": -496.8, "LC-ωPBE-D3(BJ)": -495.8, "ωB97M-V in C-PCM": -513.8}, "energy_without_thermal_terms_by_ωB97M-V_kJ_per_mol": -592.6, "centre": "Si2", "centre's_charge": 1.7, "centre's_neighbours": [{"atoms": "Si2–Ge4", "group": "GeH₃(O), which leaves", "length_ang": 3.131, "bond_order": 0, "charge": 0.82}, {"atoms": "Si2–F1", "group": "F", "length_ang": 1.755, "bond_order": 0.45, "charge": -0.66, "hydrogen_bonds_accepted": 0}, {"atoms": "Si2–F3", "group": "F", "length_ang": 1.741, "bond_order": 0.45, "charge": -0.64, "hydrogen_bonds_accepted": 1}, {"atoms": "Si2–O5", "group": "O(Ge)", "length_ang": 1.667, "bond_order": 0.7, "charge": -0.97, "hydrogen_bonds_accepted": 1}, {"atoms": "Si2–O9", "group": "OH", "length_ang": 1.691, "bond_order": 0.68, "charge": -0.88, "hydrogen_bonds_accepted": 1}, {"atoms": "Si2–H10", "group": "H", "length_ang": 1.48, "bond_order": 0.81, "charge": -0.26}]}], "barrier": {"at_25_C_kJ_per_mol": {"ωB97M-V": 38.8, "r²SCAN-D4": 34.8, "LC-ωPBE-D3(BJ)": 56.4, "ωB97M-V in C-PCM": 38.8}, "range_over_the_methods_kJ_per_mol": 21.6, "that_range_as_percent_of_ωB97M-V's_barrier": 56, "by_ωB97M-V_it_runs": "from intermediate 1 to saddle 1", "its_parts_by_ωB97M-V_kJ_per_mol": {"energy_in_a_vacuum": 43.5, "the_continuum": -0.7, "zero_point_energy": -5.9, "thermal_enthalpy": -0.2, "minus_T_times_entropy": 2.1}, "the_same_rise_by_the_structures'_B3LYP-D4_kJ_per_mol": 24.3}, "rates": [{"celsius": 25, "barrier_by_ωB97M-V_kJ_per_mol": 38.8, "log10_of_the_rate_per_second_with_1_mol_per_L_of_etchant": {"ωB97M-V": 6.0, "PBE0-D3(BJ)": 5.7, "r²SCAN-D4": 6.7, "LC-ωPBE-D3(BJ)": 2.9, "ωB97M-V in C-PCM": 6.0}}, {"celsius": 80, "barrier_by_ωB97M-V_kJ_per_mol": 43.4, "log10_of_the_rate_per_second_with_1_mol_per_L_of_etchant": {"ωB97M-V": 6.4, "PBE0-D3(BJ)": 5.4, "r²SCAN-D4": 6.2, "LC-ωPBE-D3(BJ)": 4.5, "ωB97M-V in C-PCM": 5.7}}], "ways_into_side_wells": [{"from": "the reactants' complex", "to": "an adduct", "point": "held point 2", "what": "No lower saddle was found for this part, in which Si2–O9 forms. In its place this is the structure relaxed with Si2–O9 held apart, from which DFT falls to the bonded side when it's let go.", "force_left_on_that_bond_eV_per_ang": 0.09, "free_energy_at_25_C_kJ_per_mol": {"ωB97M-V": 42.9, "PBE0-D3(BJ)": 43.7, "r²SCAN-D4": 39.9, "LC-ωPBE-D3(BJ)": 47.4, "ωB97M-V in C-PCM": 47.3}, "energy_without_thermal_terms_by_ωB97M-V_kJ_per_mol": -23.2, "centre": "Si2", "centre's_charge": 1.36, "centre's_neighbours": [{"atoms": "Si2–Ge4", "group": "GeH₃, which leaves", "length_ang": 2.388, "bond_order": 0.95, "charge": 0.2}, {"atoms": "Si2–F1", "group": "F", "length_ang": 1.627, "bond_order": 0.61, "charge": -0.57, "hydrogen_bonds_accepted": 1, "angle_from_the_leaving_atom": 110}, {"atoms": "Si2–F3", "group": "F", "length_ang": 1.624, "bond_order": 0.62, "charge": -0.59, "hydrogen_bonds_accepted": 0, "angle_from_the_leaving_atom": 109}, {"atoms": "Si2–O9", "group": "OH₂", "length_ang": 3.367, "bond_order": 0.03, "charge": -0.86, "hydrogen_bonds_accepted": 0, "angle_from_the_leaving_atom": 73}, {"atoms": "Si2–H10", "group": "H", "length_ang": 1.473, "bond_order": 0.89, "charge": -0.17, "angle_from_the_leaving_atom": 120}], "other_imaginary_modes_counted_as_real_per_cm": ["15i"]}, {"from": "an adduct", "to": "an adduct", "point": "saddle 2", "what": "Between the two ends of its descents, H17 moves from O8 to O6 and H19 moves from O9 to O8.", "unstable_mode_per_cm": "883i", "that_mode_mostly_changes": ["O6–H17", "O8–H17", "O8–H19"], "free_energy_at_25_C_kJ_per_mol": {"ωB97M-V": 24.7, "PBE0-D3(BJ)": 19.1, "r²SCAN-D4": 9.3, "LC-ωPBE-D3(BJ)": 23.8, "ωB97M-V in C-PCM": 17.3}, "energy_without_thermal_terms_by_ωB97M-V_kJ_per_mol": -41.4, "centre": "Si2", "centre's_charge": 1.34, "centre's_neighbours": [{"atoms": "Si2–Ge4", "group": "GeH₃, which leaves", "length_ang": 2.395, "bond_order": 0.91, "charge": 0.14}, {"atoms": "Si2–F1", "group": "F", "length_ang": 1.67, "bond_order": 0.56, "charge": -0.59, "hydrogen_bonds_accepted": 1, "angle_from_the_leaving_atom": 118}, {"atoms": "Si2–F3", "group": "F", "length_ang": 1.723, "bond_order": 0.48, "charge": -0.66, "hydrogen_bonds_accepted": 0, "angle_from_the_leaving_atom": 90}, {"atoms": "Si2–O9", "group": "OH₂", "length_ang": 1.873, "bond_order": 0.45, "charge": -0.77, "hydrogen_bonds_accepted": 0, "angle_from_the_leaving_atom": 91}, {"atoms": "Si2–H10", "group": "H", "length_ang": 1.479, "bond_order": 0.86, "charge": -0.21, "angle_from_the_leaving_atom": 128}], "other_changing_bonds": [{"atoms": "O6–H17", "length_ang": 1.234, "bond_order": 0.41}, {"atoms": "O8–H17", "length_ang": 1.192, "bond_order": 0.45}, {"atoms": "O8–H19", "length_ang": 1.35, "bond_order": 0.31}, {"atoms": "O9–H19", "length_ang": 1.108, "bond_order": 0.53}]}], "net_reaction": {"about": "That bond's reaction with the neutral reagent, between separate molecules in the continuum with no explicit water, each at 1 mol/L but for water, which is pure. The path's own products may differ from these, as by taking up water. Against eight measured equilibria, ωB97M-V's net reactions are 28 kJ/mol (109%) too favourable for the four in which HF replaces a borate's OH, and 6 (47%) off on average for the rest.", "smiles": "F[SiH](F)[GeH3] + OO >> F[SiH](F)[O][GeH3] + O", "free_energy_at_25_C_kJ_per_mol": {"ωB97M-V": -479.9, "PBE0-D3(BJ)": -459.5, "r²SCAN-D4": -471.6, "LC-ωPBE-D3(BJ)": -472.8, "CCSD(T)": -488.0, "ωB97M-V in C-PCM": -478.1}, "energy_without_thermal_terms_by_ωB97M-V_kJ_per_mol": -496.6}, "other_saddles_or_held_points": {"about": "These are the structures' own B3LYP-D4 energies, with no thermal terms, above the reactants' complex. None is on the paths above.", "list": [{"between": ["intermediate 1", "an adduct"], "is_a_saddle": true, "energy_kJ_per_mol": -34.4, "changing_bonds_ang": ["Si–O 2.87"]}, {"between": ["intermediate 1", "an adduct"], "is_a_saddle": true, "energy_kJ_per_mol": -0.4, "changing_bonds_ang": ["Si–O 1.90", "Si–O 1.82", "O–H 1.46", "O–H 1.05", "O–H 1.18", "O–H 1.24", "O–H 1.05", "O–H 1.46"]}, {"between": ["an adduct", "an adduct"], "is_a_saddle": true, "energy_kJ_per_mol": 4.7, "changing_bonds_ang": ["Si–O 2.87", "Si–O 2.86"]}, {"between": ["intermediate 1", "an adduct"], "is_a_saddle": true, "energy_kJ_per_mol": 10.3, "changing_bonds_ang": ["O–H 1.06", "O–H 1.05", "O–H 1.52", "O–H 1.23", "O–H 1.48", "O–H 1.20", "O–H 1.04", "O–H 1.45"]}]}, "starts_in_the_search": 7454, "series": ["Si–GeH₃, with H or F on the centre, in which what changes is the number of F groups on the centre", "SiHF₂–GeH₃ with each etchant"], "structures_ang": {"the separate cluster": ["F -2.198 0.396 0.421", "Si -0.675 0.909 0.205", "F -0.264 1.556 1.635", "Ge 0.748 -0.937 -0.296", "H -0.744 2.029 -0.755", "H 2.191 -0.422 -0.421", "H 0.292 -1.558 -1.626", "H 0.650 -1.973 0.837"], "the reactants' complex": ["F -1.797 -0.868 -2.187", "Si -1.219 0.039 -0.943", "F -2.064 1.413 -1.210", "Ge -1.982 -1.036 1.037", "O -0.288 1.525 0.918", "O 1.172 1.600 0.929", "O 2.075 -0.826 0.874", "O 1.758 2.765 -1.346", "O 0.497 -2.518 -0.574", "H 0.179 0.265 -1.323", "H -2.981 -0.113 1.767", "H -2.712 -2.350 0.688", "H -0.823 -1.352 1.993", "H -0.558 2.439 0.722", "H 2.107 -1.122 1.796", "H 1.686 0.119 0.910", "H 1.533 2.289 -0.482", "H 1.463 2.159 -2.041", "H 0.861 -2.512 -1.471", "H 1.093 -1.917 -0.057"], "held point 1": ["F -2.355 2.934 0.710", "Si -1.562 1.555 0.378", "F -2.721 0.593 -0.232", "Ge -0.758 0.642 2.429", "O 0.582 -0.821 -0.668", "O 0.987 -1.986 0.119", "O 2.303 1.037 0.075", "O -1.577 -1.693 -1.906", "O 2.034 -1.093 -2.873", "H -0.643 1.878 -0.726", "H -0.649 -0.889 2.325", "H 0.619 1.242 2.757", "H -1.757 1.002 3.543", "H 0.494 -1.863 0.949", "H 1.622 0.340 -0.179", "H 2.053 1.312 0.969", "H -2.303 -1.165 -1.544", "H -0.760 -1.346 -1.428", "H 1.501 -0.993 -2.028", "H 2.889 -0.685 -2.672"], "intermediate 1": ["F 1.414 1.113 -1.045", "Si 1.281 1.487 0.579", "F 1.629 3.146 0.223", "Ge -0.865 2.210 1.415", "O 0.751 -0.176 1.008", "O 1.773 -1.202 0.808", "O -1.274 -2.374 -1.926", "O -1.567 -1.529 0.638", "O 1.361 -1.593 -1.860", "H 2.575 1.324 1.285", "H -0.676 3.255 2.543", "H -1.646 2.943 0.295", "H -1.818 1.131 1.979", "H 1.638 -1.450 -0.147", "H -1.806 -1.825 -2.523", "H -1.484 -2.045 -1.014", "H -2.295 -0.925 0.849", "H -0.746 -0.990 0.786", "H 1.338 -0.624 -1.938", "H 0.417 -1.875 -1.955"], "saddle 1": ["F 1.411 1.864 2.009", "Si 0.447 0.499 2.047", "F -0.203 0.912 3.512", "Ge -1.281 -1.350 1.762", "O -0.359 0.770 0.598", "O 0.187 1.956 -0.383", "O 0.270 -1.380 -1.994", "O -1.261 0.874 -2.495", "O 2.256 0.332 -1.109", "H 1.573 -0.457 2.187", "H -1.252 -2.278 3.021", "H -2.779 -0.971 1.590", "H -0.975 -2.315 0.576", "H -0.390 1.704 -1.147", "H -0.094 -1.776 -1.186", "H 1.042 -0.847 -1.683", "H -2.182 0.708 -2.246", "H -0.800 0.009 -2.363", "H 2.790 0.710 -1.824", "H 1.600 1.037 -0.873"], "the products' complex": ["F 2.621 -0.666 -0.699", "Si 0.895 -0.910 -0.892", "F -0.801 -1.259 -1.081", "Ge 1.854 2.054 -1.203", "O 0.619 0.719 -1.115", "O -2.896 -0.623 0.554", "O -1.102 -1.145 2.620", "O -1.735 1.880 -0.164", "O 0.804 -1.516 0.685", "H 1.176 -1.790 -2.048", "H 2.579 2.158 0.148", "H 2.813 1.764 -2.366", "H 0.994 3.299 -1.475", "H -0.918 1.459 -0.518", "H -2.263 1.117 0.150", "H -1.230 -2.001 3.057", "H -2.250 -0.927 -0.117", "H -2.416 -0.801 1.395", "H -0.407 -1.309 1.935", "H 1.662 -1.502 1.135"], "held point 2": ["F -1.560 0.594 0.128", "Si -1.870 -0.720 -0.780", "F -3.452 -0.567 -1.113", "Ge -0.621 -0.633 -2.814", "O -0.250 2.347 2.074", "O 1.005 1.593 2.160", "O 0.328 -0.874 2.542", "O 1.916 1.330 -0.256", "O 1.337 -1.401 -0.013", "H -1.757 -1.891 0.107", "H -1.588 -0.331 -3.973", "H 0.434 0.479 -2.719", "H 0.057 -1.991 -3.050", "H -0.779 1.821 1.447", "H 0.837 -1.206 3.295", "H 0.595 0.111 2.447", "H 1.540 1.487 0.682", "H 1.245 1.669 -0.866", "H 1.596 -0.469 -0.201", "H 0.986 -1.347 0.905"], "saddle 2": ["F -1.690 0.352 0.303", "Si -1.335 -0.998 -0.613", "F -2.954 -1.031 -1.201", "Ge -0.515 -0.655 -2.837", "O -0.294 2.341 1.771", "O 1.034 1.794 2.014", "O 0.528 -0.722 2.735", "O 1.767 1.074 -0.179", "O 0.412 -0.955 0.061", "H -1.515 -2.284 0.095", "H -1.194 0.579 -3.478", "H 1.012 -0.450 -2.948", "H -0.877 -1.862 -3.735", "H -0.761 1.614 1.311", "H 1.300 -1.103 3.179", "H 0.758 0.243 2.578", "H 1.435 1.498 0.884", "H 1.410 1.664 -0.859", "H 1.023 -0.051 -0.134", "H 0.457 -1.047 1.055"]}, "run_times": ["search by a learned potential (OrbMol-v2) plus a model of solvation, 3 runs (12 to 20 atoms): 128 to 1,502 s each on 16 vCPUs (AMD EPYC).", "convergence of saddles, with the descents to their ends, by B3LYP-D4 in C-PCM water, in PySCF, 9 runs (20 atoms): 343 to 911 s each on 8 vCPUs (AMD EPYC).", "relaxation of the lowest candidates by B3LYP-D4 in C-PCM water, in PySCF, 4 runs (20 atoms): 269 to 387 s each on 8 vCPUs (AMD EPYC).", "vibrations by B3LYP-D4 in C-PCM water, in PySCF, 7 runs (20 atoms): 338 to 566 s each on 16 vCPUs (AMD EPYC, Intel Xeon).", "def2-TZVPD single points in PySCF, in four functionals in SMD water, and in ωB97M-V also in C-PCM and a vacuum, 15 runs (3 to 20 atoms): 18 to 659 s each on 4 vCPUs (AMD EPYC, Intel Xeon).", "search by a learned potential (OrbMol-v2) plus a model of solvation, 4 runs (3 to 9 atoms): 10 to 159 s each on 4 vCPUs (AMD EPYC).", "relaxation of the lowest candidates by B3LYP-D4 in C-PCM water, in PySCF, 6 runs (3 to 12 atoms): 17 to 224 s each on 4 vCPUs (AMD EPYC, Intel Xeon).", "vibrations by B3LYP-D4 in C-PCM water, in PySCF, 6 runs (3 to 12 atoms): 7 to 170 s each on 4 vCPUs (AMD EPYC).", "search by a learned potential (OrbMol-v2) plus a model of solvation, with no result as it stopped with an error: 42 s on 16 vCPUs (Intel Xeon)."]}